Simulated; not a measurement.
{"formula": "Rb3InBi2", "space_group": "Ibam", "property": "band gap", "method": {"name": "HSE06, without phonons or spin–orbit coupling, but for the values that name the coupling", "program": "dft", "known_error": "In our tests on 56 compounds of Tl, Pb or Bi, HSE06 without spin–orbit coupling missed the measured gap by 0.5 eV on average, and was usually too wide."}, "notes": ["HSE06's band edges were sought on its k-mesh, at points where the ground state's bands lie at or near their edges, and where its own levels pointed to a narrower gap. So a place that symmetry doesn't fix is usually taken from those bands, and is only rough.", "The change that spin–orbit coupling makes to the gap is from HSE06 made self-consistent with it.", "The gap with the coupling is the one to compare with measurement.", "In our tests on 16 gaps under 4 eV, HSE06 with the coupling was 0.2 eV narrower than measured on average, and it can be 1 eV narrower in an ionic crystal.", "Coordinates of k are in the reciprocal axes of the conventional cell.", "The remaining notes are on the crystal's structure and ground state.", "The ground state's two gaps alone don't show whether spin–orbit coupling has inverted the bands."], "caution": "Some of these results are doubtful; see the notes after them.", "structure": {"cell": {"a": 8.781, "b": 15.905, "c": 7.687}, "sites": [["Rb", "4a", 0, 0, 0.25], ["Rb", "8j", 0.2049, 0.3278, 0], ["In", "4b", 0.5, 0, 0.25], ["Bi", "8j", 0.191, 0.5994, 0]], "relaxed_in": "r²SCAN+rVV10", "starting_structure": "a calculated one from the Alexandria database"}, "values": {"band_gap_eV": 0.63, "gap_type": "indirect", "valence_top_at": "near k = (0, 0.47, 0)", "conduction_bottom_at": "Γ", "least_direct_gap_eV": 0.66, "least_direct_gap_at": "Γ", "band_gap_with_spin_orbit_eV": 0.12, "gap_type_with_spin_orbit": "direct, or nearly so", "least_direct_gap_with_spin_orbit_eV": 0.12}, "ground_state": {"method": "r²SCAN+rVV10", "program": "dft", "energy_above_hull_meV_per_atom": 0, "band_gap_eV": 0.41, "band_gap_with_spin_orbit_eV": 0.07, "magnetic_order": "none"}, "notes_on_the_results": {"notes": ["At their nearest, the two edges' k-points lie 0.19 Å⁻¹ apart.", "In so narrow a gap the coupling may have inverted the bands, which this calculation doesn't check."]}, "run_times": {"this_property": ["HSE06 single point with band energies (12 atoms, 32 k-points, bands at 5 k-points): 21 s on 32 vCPUs (AMD EPYC).", "HSE06 single point with band energies, 2 runs (12 atoms): 14 s (16 k-points, bands at 5 k-points) and 22 s (3×3×3 k-mesh, bands at 7 k-points) on 16 vCPUs.", "HSE06+SOC single point with band energies, 3 runs (12 atoms, 3×3×3 k-mesh): from 2.5 min (bands at 1 k-point) to 3.5 min (bands at 4 k-points) on 16 vCPUs (AMD EPYC), summing to 9.5 min.", "Together these used 2.9 vCPU-hours."]}}